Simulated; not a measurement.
{"formula": "RbLaP2S6", "space_group": "P2_1/c", "property": "relaxed structure and formation energy", "method": {"name": "r²SCAN+rVV10", "program": "dft"}, "notes": ["A learned potential took the relaxation's first steps, and DFT finished it. No distortion of lower symmetry was looked for, except any that an order of spins or orbitals brings, so the crystal may be unstable against one.", "The hull is built from a list of measured and predicted phases of these elements, in the same method. Most of those were relaxed by a learned potential and then loosely by DFT, which in a few left the potential's cell as it was.", "A label such as P1 counts that element's sites, in the structure's order.", "Our list of phases has no other structure of this formula, so none was compared.", "The gap in r²SCAN+rVV10 is typically 20 to 30% too narrow, by our tests."], "values": {"formation_energy_eV_per_atom": -1.213, "energy_above_hull_meV_per_atom": 0, "cohesive_energy_eV_per_atom": 4.27, "band_gap_eV": 3.18, "gap_is_direct": false, "least_direct_gap_eV": 3.2, "density_g_per_cm3": 3.18, "volume_Å3_per_atom": 24.96, "magnetic_order": "none", "dimensions_of_bonding": 3, "is_polar": false, "nearest_neighbours_Å": {"P–S": 2.0, "La–S": 3.0, "Rb–S": 3.3}, "neighbours": {"Rb": "8 S at 3.30 to 3.81 Å [2 more S at 4.12 to 4.16 Å]", "La": "9 S at 3.00 to 3.24 Å", "P1 and P2": "3 S at 2.00 to 2.04 Å and 1 P at 2.22 Å", "S1, S2 and S3": "1 P at 2.00 to 2.01 Å, 1 La at 3.01 to 3.20 Å and 2 Rb at 3.38 to 3.42 Å", "S4": "1 P at 2.03 Å, 2 La at 3.01 and 3.24 Å and 1 Rb at 3.30 Å", "S5": "1 P at 2.03 Å, 2 La at 3.07 and 3.14 Å and 1 Rb at 3.81 Å", "S6": "1 P at 2.04 Å and 2 La at 3.00 and 3.09 Å"}, "shortest_distances_of_other_pairs_Å": {"La–P": 3.57, "Rb–P": 3.89}, "lowest_mixture_of_other_formulas": [{"formula": "Rb2LaP2S7", "space_group": "P2_1/c", "share_of_atoms": 0.4, "formation_energy_eV_per_atom": -1.273, "structure_is_by_analogy": true}, {"formula": "RbLaP2S7", "space_group": "P2_1/c", "share_of_atoms": 0.367, "formation_energy_eV_per_atom": -1.122, "structure_is_by_analogy": true}, {"formula": "LaPS4", "space_group": "I4_1/acd", "share_of_atoms": 0.2, "formation_energy_eV_per_atom": -1.332, "structure_is_from": "the Materials Project"}, {"formula": "P", "share_of_atoms": 0.033}], "energy_above_that_mixture_meV_per_atom": -26}, "structure": {"cell": {"a": 12.247, "b": 7.509, "c": 11.477, "beta": 108.94}, "sites": [["Rb", "4e", 0.1211, 0.0786, 0.3701], ["La", "4e", 0.3554, 0.6043, 0.5997], ["P", "4e", 0.217, 0.6228, 0.2746], ["P", "4e", 0.3299, 0.1002, 0.7563], ["S", "4e", 0.1236, 0.5294, 0.3753], ["S", "4e", 0.1367, 0.7136, 0.1028], ["S", "4e", 0.227, 0.2159, 0.1463], ["S", "4e", 0.3328, 0.6918, 0.8675], ["S", "4e", 0.4102, 0.187, 0.931], ["S", "4e", 0.4447, 0.517, 0.1846]], "relaxed_in": "r²SCAN+rVV10", "before_relaxation": {"source": "a calculated one from the Open Quantum Materials Database", "space_group": "P2_1/c", "cell": {"a": 12.394, "b": 7.599, "c": 11.51, "beta": 108.63}, "sites": [["Rb", "4e", 0.1203, 0.0794, 0.3693], ["La", "4e", 0.3568, 0.604, 0.6007], ["P", "4e", 0.2201, 0.6229, 0.276], ["P", "4e", 0.3325, 0.0989, 0.7564], ["S", "4e", 0.1277, 0.5304, 0.378], ["S", "4e", 0.1408, 0.7148, 0.1046], ["S", "4e", 0.2318, 0.2167, 0.1471], ["S", "4e", 0.3346, 0.6936, 0.8692], ["S", "4e", 0.4129, 0.1838, 0.9311], ["S", "4e", 0.4462, 0.5201, 0.1851]]}}, "notes_on_the_results": {"notes": ["Through its 9 S, La shares edges with 1 La and 3 P, and corners with 4 La and 3 P. Through its 3 S, P1 shares edges with 2 La. Through its 3 S, P2 shares an edge with 1 La, and corners with 3 La. That count leaves out Rb.", "The formation energy is relative to bcc Rb, double hcp La, black P (measured enthalpies usually start from red P or else from white P, which lies higher) and orthorhombic S₈.", "The relaxed crystal is itself among the listed phases, one from OQMD.", "No moments survive from a start with parallel spins.", "The band gap is indirect, from a point near k = (0.22, 0.36, −0.37) to a point near k = (0, 0.09, 0). The least direct gap lies at Γ. Here k is in the reciprocal axes of the conventional cell."], "on_the_method": {"known_error": "On compounds with a large volume per atom in our tests, it missed measured formation enthalpies by 0.06 eV per atom and volumes by 1.7% on average. Its competing phases and elements may have used any of our builds. Put on one zero, their energies agreed within 0.13 meV per atom in nine of ten, but about one magnetic run in fifty ended in another state."}}, "run_times": {"relaxation_and_ground_state": ["The learned potential PET-MAD, first guess at the structure, which DFT may not use (40 atoms): 15 s on 4 vCPUs (AMD EPYC).", "r²SCAN+rVV10 single point, 2 runs (40 atoms): 22 s (12 k-points, spin-polarised) and 26 s (50 k-points) on 16 vCPUs (Intel Xeon).", "r²SCAN+rVV10 relaxation (40 atoms, 12 k-points, 6 steps): 32 s on 16 vCPUs (Intel Xeon).", "r²SCAN+rVV10 single point with band energies, 3 runs (40 atoms, 12 k-points): from 34 s (bands at 31 k-points) to 73 s (bands at 57 k-points) on 16 vCPUs (Intel Xeon), summing to 2.5 min.", "Together these used 62 vCPU-minutes."]}}